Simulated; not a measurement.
{"formula": "Cs5Nb2S4Cl9", "space_group": "Immm", "property": "lattice thermal conductivity", "of": {"temperature_K": 600}, "method": {"name": "the phonons' Boltzmann equation with three-phonon, four-phonon and isotope scattering, and wave-like tunnelling between branches, on forces from r²SCAN+rVV10", "program": "The DFT code, phono3py 4.13 and FourPhonon 1.3, with our own scripts for the force constants", "known_error": "In our tests near 300 K, some in PBEsol, crystals that were too anharmonic for this method or had imaginary modes came out at 0.3 to 4 times the measured value."}, "notes": ["The crystal is taken as perfectly ordered, and any mixing of its elements on one kind of site, as in a solid solution, would usually lower the conductivity, and greatly if their masses differ widely.", "An element's sites are numbered in the order in which the structure lists them.", "Wavevectors q are in the reciprocal axes of the conventional cell.", "The remaining notes are on the crystal's structure and ground state.", "The gap in r²SCAN+rVV10 is typically 20 to 30% too narrow, by our tests."], "caution": "Some of these results are doubtful; see the notes after them.", "values": {"conductivity_W_per_m_K": null}, "structure": {"cell": {"a": 7.167, "b": 10.336, "c": 16.25}, "sites": [["Cs", "2a", 0, 0, 0], ["Cs", "8l", 0, 0.2798, 0.3369], ["Nb", "4j", 0.5, 0, 0.4106], ["S", "8n", 0.2475, 0.4029, 0], ["Cl", "2b", 0, 0.5, 0.5], ["Cl", "8l", 0, 0.254, 0.1295], ["Cl", "8m", 0.2596, 0, 0.2962]], "relaxed_in": "r²SCAN+rVV10", "starting_structure": "a calculated one from the Materials Project"}, "ground_state": {"method": "r²SCAN+rVV10", "program": "dft", "energy_above_hull_meV_per_atom": 0, "magnetic_order": "none"}, "notes_on_the_results": {"notes": ["The conductivity isn't settled, since at 600 K the calculated widths of its phonons are on average 9.3% of their frequencies, and we trust this perturbation theory only up to 8%. Without four-phonon scattering, whose calculated rates are unsure once they are so high, the mean width would be 5.3%. The fitted force constants give no imaginary phonon.", "The solution itself came to 0.40 W/(m K), as a mean over directions. That and the figures below may be far off, and count as no values. In our tests, crystals that were too anharmonic mostly came out at 0.4 to 0.9 times their measured conductivities, but CuI at 4 times. The force constants were fitted to the forces in 70 randomly displaced supercells, with Born charges found by perturbation theory with r²SCAN.", "By direction, the solution came to 0.41 W/(m K) along a, 0.36 along b and 0.43 along c.", "The heat capacity is 1.35 MJ/(m³ K). In displacements as large as classical thermal motion's, the cubic forces are 28% of the harmonic ones. The strongest bonds set that figure, which says little of a loosely held atom. Over all the modes, most of which carry little heat, the phonons' widths are on average 9.3% of their frequencies, and would be 5.3% without four-phonon scattering. Four-phonon collisions make 16% of the scattering of those that carry the heat.", "Half of the heat is carried by phonons below 24 cm⁻¹, and nine tenths below 55, in a spectrum that reaches 600 and whose widest gap runs from 357 to 590. Half is carried by free paths of over 7.6 nm, in modes that hold 0.74% of the heat capacity. Half is carried by phonons that are faster than 1.5 km/s, and half by those that live longer than 4.8 ps. These medians follow whichever modes still carry the heat, so more scattering can raise them.", "By frequency, in steps of 20 cm⁻¹ from zero, the shares of the heat are 36, 46, 9, 3, 1, 0 and 0%, with 5% above 140. By branch, counted from the lowest at each wavevector, the first 6 carry 24, 26, 26, 4, 5 and 3%, and the other 54 together 13%.", "These are the 8 modes with the largest shares of the heat on this mesh of 378 wavevectors, each with its number of equivalent wavevectors, its frequency, speed and lifetime, and their joint share: branch 3 at q = (0, 1/7, 0), ×2, 13 cm⁻¹, 2.7 km/s, 24 ps, 3.4%; branch 3 at q = (0, 0, 1/3), ×2, 21 cm⁻¹, 2.9 km/s, 11 ps, 2.9%; branch 3 at q = (1/9, 1/7, 1/3), ×8, 28 cm⁻¹, 2.6 km/s, 5.3 ps, 2.9%; branch 3 at q = (1/9, 0, 1/3), ×4, 23 cm⁻¹, 2.5 km/s, 8.3 ps, 2.6%; branch 3 at q = (1/9, 1/7, 0), ×4, 19 cm⁻¹, 2.6 km/s, 9.5 ps, 2.5%; branch 1 at q = (1/9, 1/7, 1/3), ×8, 14 cm⁻¹, 1.6 km/s, 12 ps, 2.5%; branch 3 at q = (1/9, 0, 0), ×2, 16 cm⁻¹, 2.9 km/s, 12 ps, 2.3%; branch 3 at q = (0, 1/7, 1/3), ×4, 26 cm⁻¹, 2.9 km/s, 5.4 ps, 2.3%. The modes nearest Γ also stand for the longer waves that the mesh misses, so their shares, and those of the lowest frequencies, depend on the mesh. The four-phonon rates are sampled at random, so the lifetime and share of a mode that is scattered mostly that way can be far off.", "It would be 15% higher without four-phonon scattering, the same with one isotope of each element, and 1% higher by relaxation times. Tunnelling between modes gives 35% of it, or 0.14 W/(m K), which is left out of the shares of the heat above. Our own correction for the longest sound waves, which phono3py's mesh samples poorly, gives 9% of the conductivity. In grains of 100 nm, whose walls scatter every phonon, it is 0.37 W/(m K), or 92% as much. That includes 0.14 W/(m K) of tunnelling, which was calculated again with the walls' scattering added to the modes' widths. Of the heat in those grains, tunnelling aside, half is carried below 26 cm⁻¹ and nine tenths below 60, and the lowest three branches carry 73%. With tunnelling, the conductivity within such a grain is 0.38 W/(m K) along a, 0.33 along b and 0.40 along c. Tunnelling isn't calculated again for the mean values without four-phonon scattering and with one isotope of each element, but is held at 0.14 W/(m K).", "By the fitted force constants, the lowest optical mode at Γ is 28 cm⁻¹, moving the atoms mostly along a, with 76% of its kinetic energy on Cs (74% on Cs1) and 17% on Cl (12% on Cl1); and the lowest mode of the waves that double the cell, at q = (0, 1/2, 1/2), is 21 cm⁻¹, with 36% of its kinetic energy on Cs (36% on Cs2), 23% on Cl (14% on Cl2), 21% on S and 21% on Nb. Under 40 cm⁻¹ the fit can be off by tens of cm⁻¹, and can hide a weak instability. A mode can be low because its atoms are heavy, so these shares needn't show which atom is held most loosely.", "At 600 K its phonons are strongly damped. Heat then also shifts their frequencies, which is left out, and can change the value by a third or more.", "A separate calculation of its harmonic spectrum, by frozen waves, found no imaginary mode at its own wavevectors."]}, "run_times": {"this_property": ["Drawing of randomly displaced supercells: 2 s on 4 vCPUs (Intel Xeon).", "r²SCAN+rVV10 single point, 74 runs: from 12 s (60 atoms, 4 k-points) to 60 s (100 atoms, 2×2×2 k-mesh) on 16 vCPUs, summing to 29 min.", "r²SCAN DFPT permittivity and Born charges with their ground state (20 atoms, 24 k-points, further k-points of its own for the field's response): 22 s on 16 vCPUs (AMD EPYC).", "phono3py and FourPhonon, phonon Boltzmann transport with three-phonon scattering and randomly sampled four-phonon processes, after a fit of force constants to given forces (20 atoms, 378 three-phonon q-points): 3.8 min on 16 vCPUs (Intel Xeon).", "Together these used 8.9 vCPU-hours."]}}